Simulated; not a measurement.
{"conductor": "NiSi (MnP type)", "space_group": "Pnma", "grain_boundary": "asymmetric 80° boundary (1 0 1)/(1 -1 0)", "series": ["Asymmetric high-angle grain boundaries in NiSi (MnP type)"], "method_of_the_energies": "Plane-wave PAW DFT in our DFT code, at 0 K, without vibrations or spin–orbit coupling. The periodic cell has 280 atoms, and two boundaries about 17 Å apart, which an inversion makes alike. r²SCAN relaxed its atoms (to 0.015 eV/Å, on a coarser mesh, and without the program's test for saddles) and its third vector. The energies are single points on a mesh of 20 k-points in the whole zone, in a single layer along the normal, with a Gaussian smearing of 0.15 eV extrapolated to none, and with the search for lower electronic states on. Those in PBEsol and RPBE are on r²SCAN's structures, scaled evenly to each method's own bulk volume. The plane waves fade out smoothly around 480 eV in r²SCAN, 450 eV in PBEsol and 450 eV in RPBE. The boundary's energy is the excess over the perfect crystal, strained as each grain is, on the same k-points in the plane, so that much of their error cancels.", "method_of_the_resistance": "Landauer transmission at zero bias between two semi-infinite perfect crystals, from plane-wave PAW DFT in our DFT code, in r²SCAN, PBEsol and LAK (the meta-GGA of Lebeda, Aschebrock and Kümmel), all on one structure. The junction's potential comes from a slab of 397 atoms, with about 15 Å or more of each crystal, k-points that span 38 Å or more, a Gaussian smearing of 0.1 eV and no search for lower electronic states. Each crystal's potential comes from a bulk run of its own. The plane waves fade out smoothly around 480 eV in r²SCAN, 360 eV in PBEsol and 570 eV in LAK. The conductance per area, G, is averaged over the electrons' energies at 300 K, with the atoms at rest, and is summed over 50 inequivalent k-points in r²SCAN, on a fixed mesh of 12×8. With G₁ and G₂ the perfect crystals' ballistic conductances, the specific resistance is 1/G − (1/G₁ + 1/G₂)/2, a formula that takes the arriving electrons' directions to be randomised. 1 fΩ m² is 10⁻¹⁵ Ω m². The junction is one boundary of the periodic cell, cut midway to the next on each side, and not relaxed again. The program's second, refined self-consistent run was left out.", "structure_found_by": "Learned potentials only proposed the structures. 4 independent searches, and one more from their best, made 9,870 trials on the learned PET-MAD-XS, many with annealing, that varied the grains' slide and the boundary's number of atoms, and exchanged unlike atoms, at the crystal's own composition. The learned PET-MAD ranked the best, and another learned potential annealed the lowest again. r²SCAN relaxed 20 candidates, and this is the lowest that ended soundly, as the relaxation's mesh ranked them. No larger repeat was tried, and the search kept the boundary to a layer about 10 Å thick.", "tests": "These tests began from our usual meshes, which have a single layer of k-points along the normal. We tested one randomly drawn high-angle boundary in each of nine conductors, in r²SCAN. Grains about 1.7 times as thick changed the energy by at most 3%. Outside MoSi2, they changed the resistance by 4% in Cu and by under 2% in the rest. In six, 18 Å of each crystal in place of 11, and a finer sum over k-points, each changed the resistance by under 1%. MoSi2's changed by 7% with a longer slab and by 2% with a finer sum. Searches twice as long, from other seeds, changed the energy by at most 1.9% for eight boundaries in elemental metals and eight in compounds, but two of their resistances by 5 and 9%. For one boundary each in CoAl, RhAl, IrAl, NiSi and NiSi2, 22 Å of each crystal in place of 15 changed the resistance by at most 0.4%, though a crystal's potential had strayed by up to 0.5 eV. On 15 ordered grain boundaries in 11 conductors, 25 Å of each crystal in the slab changed the resistance by at most 0.5%. As a second code, SIESTA with TBtrans repeated 21 of our smaller general boundaries and faults in PBEsol, on the same structures and by the same formula. Of those, 9 had guests, and all were drawn at random. Our DFT code's whole resistance differed from SIESTA's by a median 0.9%, and by at most 19%.", "lab_check": "We found no usable measurement of the resistance of a boundary or fault in such a compound. On elemental metals' clean boundaries this method missed its lab check, as in earlier studies, since real polycrystals resisted up to several times as much. These energies haven't been compared with measurements.", "geometry": {"chosen": "At random, from the boundaries with unlike planes on the two sides that fit a small periodic cell, are turned by over 15° and lie over 10° from a symmetric one. It stands for a general boundary, but isn't a draw from a real film's.", "lower grain": {"plane": "(1 0 1)", "along_x": "[1 -1 -1]"}, "upper grain": {"plane": "(1 -1 0)", "along_x": "[-1 -1 -1]"}, "disorientation_deg": 80, "that_smallest_equivalent_rotation's_axis_from_the_boundary's_normal_deg": 58, "largest_strain_of_either_grain_in_the_plane_percent": 0.59, "r²SCAN_lattice_constants_A": [5.111, 3.345, 5.569]}, "doubts": ["Some of these results are doubtful; see the notes after them."], "energy_J_m2": {"r²SCAN": 1.11, "PBEsol": 1.14, "RPBE": 0.98}, "resistance": {"r²SCAN": {"specific_resistance_fOhm_m2": 2.11, "conductance_per_fOhm_m2": 0.2666, "perfect_crystal's_ballistic_conductance_per_fOhm_m2": {"lower grain": 0.625, "upper grain": 0.598}, "percent_of_channels_reflected": {"lower grain": 57.3, "upper grain": 55.5}, "percent_that_must_reflect_for_want_of_a_channel_at_the_same_wavevector_of_this_cell": {"lower grain": 10.0, "upper grain": 6.0}, "change_in_the_resistance_on_every_other_k_point_percent": -0.2}, "PBEsol": {"specific_resistance_fOhm_m2": 2.04, "conductance_per_fOhm_m2": 0.2743, "perfect_crystal's_ballistic_conductance_per_fOhm_m2": {"lower grain": 0.634, "upper grain": 0.609}, "percent_of_channels_reflected": {"lower grain": 56.7, "upper grain": 55.0}, "percent_that_must_reflect_for_want_of_a_channel_at_the_same_wavevector_of_this_cell": {"lower grain": 10.0, "upper grain": 6.0}, "change_in_the_resistance_on_every_other_k_point_percent": 0.0}, "LAK": {"specific_resistance_fOhm_m2": 2.18, "conductance_per_fOhm_m2": 0.2607, "perfect_crystal's_ballistic_conductance_per_fOhm_m2": {"lower grain": 0.617, "upper grain": 0.593}, "percent_of_channels_reflected": {"lower grain": 57.7, "upper grain": 56.0}, "percent_that_must_reflect_for_want_of_a_channel_at_the_same_wavevector_of_this_cell": {"lower grain": 10.0, "upper grain": 6.0}, "change_in_the_resistance_on_every_other_k_point_percent": 0.7}}, "its_range_across_methods_as_percent_of_their_mean": 6.9, "resistivity_that_one_such_boundary_across_a_line_every_10_nm_would_add_uOhm_cm": {"r²SCAN": 21.1, "PBEsol": 20.4, "LAK": 21.8}, "resistance_over_that_of_a_wall_that_scatters_every_electron_at_random": {"r²SCAN": 1.3, "PBEsol": 1.3, "LAK": 1.3}, "copper_by_the_same_methods": {"of": "the mean of six asymmetric high-angle grain boundaries", "specific_resistance_fOhm_m2": {"r²SCAN": 0.185, "PBEsol": 0.184, "LAK": 0.19}, "this_one's_over_that": {"r²SCAN": 11, "PBEsol": 11, "LAK": 11}}, "another_form_of_this_boundary": {"about": "In r²SCAN, the highest form on which one of the searches ended, as the relaxation's mesh ranked them.", "energy_J_m2": 1.17, "specific_resistance_fOhm_m2": 2.4}, "the_boundary": {"about": "In r²SCAN, against the perfect crystal with as many atoms. An atom is disturbed if its dozen or so nearest neighbours lie, as a root mean square, over 0.23 Å from their places on either side, where one of the wrong element counts as missing.", "repeat's_area_A2": 101.6, "excess_volume_A3_per_A2": 0.14, "disturbed_atoms_per_nm2": 52.2, "thickness_of_their_layer_A": 8.3, "change_in_pairs_within_2.52_A_per_nm2": {"Si–Si": 6.9, "Si–Ni": -13.8, "Ni–Ni": 3.0}, "shortest_distances_A": {"Si–Si": {"here": 2.34, "in_the_bulk": 2.65}, "Si–Ni": {"here": 2.19, "in_the_bulk": 2.26}, "Ni–Ni": {"here": 2.43, "in_the_bulk": 2.64}}, "roomiest_hole's_distance_to_its_atoms_A": {"here": 2.2, "in_the_bulk": 1.93}}, "structure": {"repeat_in_the_plane_A": [[8.2657, 0.0, 0.0], [2.9212, 12.2901, 0.0]], "lower_crystal": {"fills_the_heights_below_A": 0.0, "vectors_A": [[-1.3361, 3.0725, 0.0], [-6.9296, -3.0725, 0.0], [3.1657, 1.4014, 3.7612]], "atoms_A": [["Ni", 3.535, 9.814, -3.021], ["Ni", 6.284, 12.866, -3.078], ["Ni", 7.408, 13.365, -0.741], ["Ni", 4.658, 10.313, -0.683], ["Si", 6.358, 11.065, -4.654], ["Si", 4.258, 11.966, -2.24], ["Si", 4.584, 12.114, 0.893], ["Si", 6.684, 11.213, -1.521]]}, "atoms_between_A": [["Ni", 6.546, 1.974, 0.658], ["Ni", 5.201, 5.071, 0.672], ["Ni", 10.784, 11.182, 0.678], ["Ni", 3.815, 8.122, 0.712], ["Ni", 9.392, 5.077, 0.725], ["Ni", 2.475, 1.979, 0.741], ["Ni", 6.682, 11.208, 0.744], ["Ni", 8.004, 8.163, 0.775], ["Si", 8.625, 2.896, 0.869], ["Si", 7.272, 5.979, 0.883], ["Si", 4.574, 12.106, 0.907], ["Si", 5.877, 9.032, 0.935], ["Si", 3.185, 4.144, 1.496], ["Si", 8.749, 10.314, 1.499], ["Si", 4.527, 1.047, 1.515], ["Si", 1.784, 7.247, 1.555], ["Si", 5.61, 3.4, 2.189], ["Si", 6.936, 0.297, 2.218], ["Si", 4.258, 6.494, 2.275], ["Si", 2.877, 9.551, 2.277], ["Si", 8.448, 4.636, 2.847], ["Si", 1.547, 1.531, 2.857], ["Si", 5.77, 10.773, 2.888], ["Ni", 7.673, 2.438, 2.943], ["Si", 7.023, 7.768, 2.948], ["Ni", 6.33, 5.548, 2.991], ["Ni", 3.599, 2.483, 3.041], ["Ni", 3.655, 11.683, 3.042], ["Ni", 2.255, 5.553, 3.061], ["Ni", 7.843, 11.664, 3.085], ["Ni", 4.936, 8.658, 3.101], ["Ni", 9.049, 8.74, 3.133], ["Ni", 1.47, 3.321, 4.338], ["Ni", 8.33, 6.444, 4.386], ["Ni", 5.61, 3.354, 4.418], ["Ni", 2.782, 0.218, 4.44], ["Si", 2.086, 7.44, 4.454], ["Ni", 6.984, 0.272, 4.469], ["Ni", 2.843, 9.636, 4.501], ["Ni", 4.201, 6.524, 4.538], ["Si", 4.865, 1.167, 4.576], ["Si", 3.522, 4.311, 4.632], ["Ni", 6.888, 9.591, 4.654], ["Si", 8.99, 10.442, 4.865], ["Si", 7.701, 2.419, 5.164], ["Si", 6.289, 5.533, 5.243], ["Si", 3.63, 11.727, 5.348], ["Si", 4.878, 8.724, 5.414], ["Si", 8.719, 4.711, 5.822], ["Si", 1.907, 1.675, 6.004], ["Si", 5.838, 10.981, 6.276], ["Ni", 2.939, 8.029, 6.482], ["Si", 4.676, 2.828, 6.532], ["Ni", 2.524, 3.819, 6.629], ["Si", 6.103, 0.029, 6.638], ["Ni", 6.769, 3.791, 6.638], ["Ni", 3.956, 0.677, 6.648], ["Si", 9.134, 6.995, 6.648], ["Ni", 5.331, 6.885, 6.794], ["Si", 7.169, 8.253, 6.799], ["Ni", 8.099, 0.965, 6.837], ["Si", 3.267, 5.878, 7.018], ["Ni", 7.946, 10.399, 7.069], ["Ni", 3.834, 10.324, 7.183], ["Si", 9.94, 9.434, 7.762], ["Si", 0.848, 2.739, 7.992], ["Ni", 9.04, 5.097, 8.03], ["Ni", 4.778, 4.517, 8.038], ["Si", 6.805, 5.54, 8.155], ["Si", 4.264, 8.356, 8.35], ["Ni", 5.91, 11.428, 8.614], ["Ni", 9.969, 11.482, 8.667], ["Si", 3.746, 1.339, 8.728], ["Ni", 2.174, 7.307, 8.781], ["Ni", 6.314, 7.531, 8.98], ["Ni", 6.949, 3.315, 9.014], ["Ni", 2.701, 3.371, 9.133], ["Si", 7.274, 9.594, 9.151], ["Si", 7.897, 1.19, 9.287], ["Si", 3.841, 11.247, 9.46], ["Si", 3.451, 5.538, 9.538], ["Si", 8.394, 7.135, 9.724], ["Si", 4.867, 3.176, 9.888], ["Ni", 9.369, 9.284, 10.121], ["Ni", 1.824, 1.13, 10.125], ["Ni", 5.166, 9.401, 10.199], ["Ni", 5.837, 1.152, 10.221], ["Ni", 5.683, 5.316, 10.303], ["Ni", 1.45, 5.323, 10.455], ["Si", 3.157, 8.211, 10.674], ["Si", 6.815, 12.225, 10.698], ["Si", 7.764, 4.208, 10.841], ["Si", 9.317, 11.37, 10.993], ["Si", 1.836, 3.189, 11.2], ["Si", 5.617, 7.369, 11.203], ["Ni", 3.138, 10.309, 11.552], ["Ni", 7.321, 10.199, 11.555], ["Ni", 8.091, 2.049, 11.602], ["Ni", 3.903, 2.085, 11.704], ["Ni", 3.634, 6.194, 11.729], ["Ni", 7.692, 6.24, 11.765], ["Si", 1.129, 0.111, 12.053], ["Si", 8.638, 8.342, 12.124], ["Si", 4.868, 4.223, 12.183], ["Si", 5.242, 10.063, 12.486], ["Si", 6.036, 1.868, 12.517], ["Si", 1.554, 6.007, 12.624], ["Ni", 6.164, 12.175, 12.975], ["Ni", 10.251, 12.22, 12.986], ["Ni", 2.482, 8.115, 13.013], ["Ni", 6.984, 3.985, 13.073], ["Ni", 6.578, 8.166, 13.097], ["Ni", 2.81, 4.032, 13.133], ["Si", 8.252, 11.088, 13.478], ["Si", 0.771, 2.907, 13.544], ["Si", 4.56, 7.041, 13.607], ["Si", 2.45, 10.181, 13.898], ["Si", 3.209, 1.932, 13.949], ["Si", 6.959, 6.062, 13.981], ["Ni", 1.194, 0.825, 14.388], ["Ni", 8.696, 9.04, 14.419], ["Ni", 5.282, 0.856, 14.441], ["Ni", 4.935, 4.932, 14.451], ["Ni", 4.5, 9.101, 14.468], ["Ni", 9.019, 4.97, 14.503], ["Si", 5.436, 11.2, 14.92], ["Si", 1.698, 7.1, 14.95], ["Si", 6.2, 2.961, 14.964], ["Si", 7.404, 0.646, 15.307], ["Si", 6.631, 8.872, 15.341], ["Si", 2.869, 4.765, 15.383], ["Ni", 7.556, 10.983, 15.8], ["Ni", 8.325, 2.765, 15.831], ["Ni", 3.81, 6.869, 15.844], ["Ni", 3.376, 11.025, 15.852], ["Ni", 4.139, 2.818, 15.868], ["Ni", 7.901, 6.913, 15.888], ["Si", 9.625, 9.902, 16.323], ["Si", 2.124, 1.68, 16.342], ["Si", 5.877, 5.781, 16.36]], "upper_crystal": {"fills_the_heights_above_A": 16.547, "vectors_A": [[-3.729, -4.0967, 0.0], [4.5367, -4.0967, 0.0], [1.3692, -1.2351, 2.8053]], "atoms_A": [["Ni", 7.89, 6.92, 15.868], ["Ni", 7.536, 10.971, 15.823], ["Ni", 5.493, 11.898, 17.227], ["Ni", 5.848, 7.848, 17.271], ["Si", 9.602, 9.883, 16.345], ["Si", 6.599, 8.861, 15.344], ["Si", 3.781, 8.936, 16.749], ["Si", 6.784, 9.958, 17.751]]}}, "notes_on_the_results": {"doubts": ["In r²SCAN, PBEsol and LAK: a crystal's potential in the slab strays from its bulk's by over 0.15 eV somewhere, so the slab may be too short."]}, "run_times": ["r²SCAN relaxation of the bulk, in our DFT code (8 atoms): 39 s on 16 vCPUs (AMD EPYC).", "r²SCAN relaxation of the two strained crystals, in our DFT code (8 atoms): 43 s on one H200.", "search for the boundary's low forms, on the learned potentials PET-MAD-XS and PET-MAD, 5 runs: 6,264 to 6,336 s each on 32 vCPUs (Intel Xeon).", "anneals by molecular dynamics, and relaxations with a learned potential, and not DFT, 3 runs (256 to 284 atoms): 299 to 359 s each on one shared H100.", "r²SCAN relaxation of a form of the boundary, in our DFT code, 20 runs (256 to 284 atoms): 13 to 24 s each on one H100.", "r²SCAN single points of the grains' perfect crystals, in our DFT code, 2 runs (8 atoms): 13 to 18 s each on one H100.", "r²SCAN single point of the bicrystal, in our DFT code, 2 runs (276 to 280 atoms): 65 to 72 s each on one H100.", "PBEsol relaxation of the bulk, in our DFT code (8 atoms): 23 s on 16 vCPUs (AMD EPYC).", "PBEsol single point of the bicrystal, in our DFT code (280 atoms): 34 s on one H100.", "PBEsol single points of the grains' perfect crystals, in our DFT code (8 atoms): 14 s on one H100.", "RPBE relaxation of the bulk, in our DFT code (8 atoms): 23 s on 16 vCPUs (AMD EPYC).", "RPBE single point of the bicrystal, in our DFT code (280 atoms): 35 s on one H100.", "RPBE single points of the grains' perfect crystals, in our DFT code (8 atoms): 14 s on one H100.", "r²SCAN transmission in our DFT code, 2 runs (395 to 397 atoms): 173 to 214 s each on one H100.", "PBEsol transmission in our DFT code (397 atoms): 136 s on one H100.", "LAK transmission in our DFT code (397 atoms): 300 s on one H100."]}